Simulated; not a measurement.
{"formula": "Pr2BC", "space_group": "C2/m", "property": "orbital make-up of the electronic states", "method": {"name": "r²SCAN+rVV10, with Löwdin's projections of the states", "program": "our DFT code", "known_error": "In our tests on 61 crystals, our DFT code and VASP agreed within 0.05 eV on a centre and 1 point on a share nine times in ten, but another choice of orbitals often changes a share by 10 to 60% of itself, and typically moves a centre by 0.1 eV, or by 0.3 for an early metal's d and 0.7 for a metal's p."}, "notes": ["Our DFT code projects the states on free atoms' orbitals, made orthogonal by Löwdin's method, and our own script averages over energy, so counts and shares are approximate.", "A shell's centre is the mean energy of the middle 80% of its filled states, over all its element's atoms, and its marks are the means around their 10% and 90% points. Its count includes its share of the bonds, so a formally empty shell has one too.", "Energies are from the Fermi level, and states are counted down to −17 eV. A shell may have gaps between its marks, so its centre is a mean and needn't be a level. Weight in a distant band can pull a mark far out, and the centre too.", "Densities of states are of both spins, and are converged to about 5%, except beside narrow peaks and in dips. Those at the Fermi level are averaged over about 0.1 eV, so beside a steep edge they take in its tail.", "The rest of the states lies in shells that aren't named, such as most elements' outer s, or in no orbital, as between the atoms. Most metals' empty p shells aren't projected on, so their neighbours' counts and shares take in part of that weight.", "The d shell of Pr is wide enough to take in part of the neighbours' states, so its weight in the filled states and at the Fermi level can be too high.", "The remaining notes are on the crystal's structure and ground state.", "Pr is calculated as trivalent, with its 4f electrons held in the core, so their moment and levels are left out. Its PAW file is pslibrary's, regenerated with an added f projector that was set by agreement with VASP."], "values": {"filled_shells": {"Pr 5d": {"electrons_per_atom": 2.0, "centre_eV": -1.96, "lower_mark_eV": -6.5, "upper_mark_eV": -0.2}, "B 2p": {"electrons_per_atom": 2.3, "centre_eV": null, "lower_mark_eV": null, "upper_mark_eV": -1.0}, "C 2p": {"electrons_per_atom": 3.2, "centre_eV": -3.14, "lower_mark_eV": -5.3, "upper_mark_eV": -1.2}}, "states_at_the_fermi_level_per_eV_per_atom": 0.6, "mean_states_per_eV_per_atom_in_ranges_from_the_fermi_level": {"−1.5 to 0 eV": 0.58, "−0.3 to 0 eV": 0.73, "0 to 0.3 eV": 0.47, "0 to 1.5 eV": 0.55}, "shares_at_the_fermi_level_percent": {"Pr 5d": 68, "B 2p": 8, "C 2p": 8, "the rest": 16}, "states_at_the_fermi_level_per_eV_per_atom_of_its_element": {"Pr 5d": 0.81, "B 2p": 0.2, "C 2p": 0.19}}, "structure": {"cell": {"a": 13.451, "b": 3.703, "c": 9.593, "beta": 131.32}, "sites": [["Pr", "4i", 0.0589, 0, 0.3586], ["Pr", "4i", 0.2913, 0, 0.8787], ["B", "4i", 0.4264, 0, 0.3926], ["C", "4i", 0.3736, 0, 0.1982]], "relaxed_in": "r²SCAN+rVV10", "starting_structure": "a calculated one from the Materials Project"}, "ground_state": {"method": "r²SCAN+rVV10", "program": "our DFT code", "energy_above_hull_meV_per_atom": 0, "magnetic_order_without_4f_moments": "none"}, "notes_on_the_results": {"notes": ["Part of B 2p lies far down, among the s bands, which pull its lower mark down to −9.5 eV, and can pull its centre too, which comes out at −4.01 eV, so neither is given as a value.", "Within 1.5 eV of the Fermi level the density of states, per eV and atom and averaged over about 0.1 eV, is highest (0.76) at −0.10 eV. Within 1.5 eV of the Fermi level it is lowest (0.27) at the lower end of that range."]}, "run_times": {"this_property": ["Our DFT code, r²SCAN+rVV10 single point with density of states (8 atoms, 10×10×10 k-mesh, 19×19×19 k-mesh for the density of states): 59 s on 16 vCPUs (AMD EPYC)."]}}